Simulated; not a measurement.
{"formula": "SrIr2Ge2", "space_group": "I4/mmm", "property": "electric field gradients and quadrupole couplings", "method": {"name": "r²SCAN", "program": "dft", "known_error": "These runs use's own PAW data, which differ from the ground state's."}, "notes": ["The gradients are for atoms at rest. Vzz is the tensor's principal value of largest size. A coupling is the size of eQVzz/h, for the isotope's tabulated quadrupole moment Q (Stone, IAEA, INDC(NDS)-0833, 2021).", "Spin–orbit coupling is left out, which can move the gradients at and beside Ir. In our tests it moved some heavy elements' by next to nothing, and Bi's in Bi₂Se₃ by over half."], "caution": "Some of these results are doubtful; see the notes after them.", "values": {"sites": {"Sr": {"Vzz_1e21_V_per_m2": -5.78, "asymmetry": 0.0, "isotope": "87Sr", "quadrupole_coupling_size_MHz": 42.6, "highest_NQR_line_MHz": 7.1}, "Ir": {"Vzz_1e21_V_per_m2": 3.44, "asymmetry": 0.0, "Vzz_axis": "along c", "isotope": "191Ir", "quadrupole_coupling_size_MHz": 67.8, "highest_NQR_line_MHz": 33.9}, "Ge": {"Vzz_1e21_V_per_m2": 5.53, "asymmetry": 0.0, "isotope": "73Ge", "quadrupole_coupling_size_MHz": 26.2, "highest_NQR_line_MHz": 4.37}}}, "structure": {"cell": {"a": 4.199, "c": 10.795}, "sites": [["Sr", "2a", 0, 0, 0], ["Ir", "4d", 0, 0.5, 0.25], ["Ge", "4e", 0, 0, 0.3687]], "relaxed_in": "r²SCAN", "starting_structure": "a calculated one from the Materials Project"}, "ground_state": {"method": "r²SCAN", "program": "dft", "energy_above_hull_meV_per_atom": 0, "magnetic_order": "none"}, "notes_on_the_results": {"notes": ["By Löwdin's projections in the DFT code, Ir's d orbitals hold 8.10 electrons, and dxy + dx²−y² − (dxz + dyz)/2 − dz² is −0.19, with z along the axis of Vzz. These counts move charge from anions to cations, so they compare only between sites with like neighbours, and to about 0.03 electron. A positive imbalance makes Vzz more positive, but uneven p orbitals, which aren't counted, often outweigh it.", "The gradient at Ir is less sure than the known error says.", "At Sr and Ge, a coarser mesh of k-points may change the gradient by up to a quarter, or by 0.04 × 10²¹ V/m² where it is small."]}, "run_times": {"this_property": ["r²SCAN single point with electric field gradients (5 atoms, 4,000 k-points): 85 s on 4 vCPUs (Intel Xeon).", "r²SCAN single point with electric field gradients on a coarser k-mesh as a check (5 atoms, 1,944 k-points): 26 s on 4 vCPUs (Intel Xeon).", "r²SCAN single point (5 atoms, 864 k-points): 10 s on 4 vCPUs (AMD EPYC).", "Together these used 8.1 vCPU-minutes."]}}